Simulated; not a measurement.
{"title": "Sc dissolved in AuAl₂", "series": ["Guests in AuAl₂, on the Al site", "Guests in AuAl₂, on the Au site", "Sc in intermetallic compounds, on a host atom's site"], "method": "Plane-wave PAW DFT in our DFT code, in a neutral periodic cell of the ideal crystal, of fixed size, at 0 K, with no zero-point energy or spin–orbit coupling. The learned potential PET-MAD-S 1.6 proposed starting structures, and gives none of the values. r²SCAN relaxed them with quicker settings: a 2×2×2 k-mesh, a smearing of 0.2 eV, coarser grids, larger cores for a host's late metals, and plane waves that fade out around 390 eV. r²SCAN's energies are single points at those structures, on a 6×6×6 mesh (interpolated from a coarser one) with that cutoff at 450 eV and a search for lower electronic and magnetic states, and are extrapolated from a smearing of 0.1 eV to none. PBEsol, RPBE and optB86b-vdW gave single points on the coarse mesh, with spin only where r²SCAN has moments and with those structures stretched to each one's own lattice, and take r²SCAN's correction for the mesh.", "definitions": "A solution energy is that of putting one guest atom in the crystal, and is positive where that costs energy. The guest comes from hexagonal close-packed Sc. A removed host atom goes to a reservoir at either of two limits. Each is where the host meets that pure element (face-centred cubic Au; face-centred cubic Al) or, if that comes first, where the other element's vacancies cost nothing. Each method has its own limits, which are named as in r²SCAN. These are outer bounds, which ignore antisites, the host's other compounds and any that the guest would form. A relaxation volume is by how much the defect would swell a free crystal, from the cell's pressure. The strain energy is roughly what that swelling would take off the solution energy, and hasn't been taken off. A route's highest saddle includes the making of any vacancy, and so is its activation energy in equilibrium, along its easiest direction. Routes and sites that aren't listed aren't compared, and may be lower.", "known_errors": "These solution energies haven't been checked against measurements. In compounds, activation energies were on average 51% off the measured ones, and 9 of 10 were too high. That misses our mark for the values. In tests, a final mesh 1.6 times as dense moved 9 solution energies by 0.03 eV on average (0.9% of their size, and 0.06 eV at most). Cells of twice the size moved 15 solution energies by 0.05 eV on average (1.4% of their size, and 0.19 eV at most). VASP in our DFT code's place moved 9 solution energies by 0.01 eV on average (0.3% of their size, and 0.03 eV at most).", "host": {"name": "AuAl₂", "structure": "fluorite", "space_group": "Fm-3m (225)", "r²SCAN lattice constants, Å": [6.012, 6.012, 6.012], "r²SCAN bulk modulus, GPa": 118, "supercell": "96 sites, at least 12.02 Å from their images", "formation energy, eV per atom": {"r²SCAN": -0.48, "PBEsol": -0.45, "RPBE": -0.42, "optB86b-vdW": -0.44}, "r²SCAN mean Bader charges, e": {"Au": -3.81, "Al": 1.9}, "r²SCAN chemical potentials, in eV from the pure elements'": {"Au-rich": {"Au": 0.0, "Al": -0.73}, "Al-rich": {"Au": -1.45, "Al": 0.0}}}, "sites": {"on the Au site": {"solution energy, eV": {"against pure Au": {"r²SCAN": 3.1, "PBEsol": 2.97, "RPBE": 2.91, "optB86b-vdW": 2.96}, "Au-rich": {"r²SCAN": 3.1, "PBEsol": 2.97, "RPBE": 2.91, "optB86b-vdW": 2.96}, "Al-rich": {"r²SCAN": 1.64, "PBEsol": 1.61, "RPBE": 1.66, "optB86b-vdW": 1.64}}, "agreement": "r²SCAN, PBEsol, RPBE and optB86b-vdW put its value against pure Au from 2.91 to 3.10 eV, a spread of 6% of r²SCAN's value.", "in r²SCAN": {"guest's nearest atoms' distances, Å": {"Al": [2.82, 2.82, 2.82, 3.1, 3.37, 3.38, 3.38, 3.54, 3.54, 3.55], "Au": [2.92, 2.92, 2.92]}, "guest's Bader charge, e": 1.52, "guest's Bader volume, Å³": 12.5, "guest's moment, μB": 0.0, "relaxation volume, Å³": 0.9, "those distances in the perfect crystal, Å": {"Al": [2.6, 2.6, 2.6, 2.6, 2.6, 2.6, 2.6, 2.6]}, "guest's distance from the site, Å": 1.82, "largest move of a host atom, Å": 2.32, "strain energy of the fixed cell, eV": 0.0, "atoms around the guest (x y z from it, Å)": "Al 0.50 0.50 -2.73; Al -2.73 0.50 0.50; Al 0.50 -2.73 0.50; Au -1.05 1.93 1.93; Au 1.93 1.93 -1.05; Au 1.93 -1.05 1.93; Al 1.79 1.79 1.79; Al -2.37 0.40 -2.37; Al -2.37 -2.37 0.40; Al 0.41 -2.37 -2.37"}}, "on the Al site": {"solution energy, eV": {"against pure Al": {"r²SCAN": -0.17, "PBEsol": -0.11, "RPBE": -0.16, "optB86b-vdW": -0.16}, "Au-rich": {"r²SCAN": -0.9, "PBEsol": -0.79, "RPBE": -0.78, "optB86b-vdW": -0.82}, "Al-rich": {"r²SCAN": -0.17, "PBEsol": -0.11, "RPBE": -0.16, "optB86b-vdW": -0.16}}, "agreement": "r²SCAN, PBEsol, RPBE and optB86b-vdW put its value against pure Al from -0.17 to -0.11 eV, a spread of 35% of r²SCAN's value.", "in r²SCAN": {"guest's nearest atoms' distances, Å": {"Au": [2.68, 2.68, 2.68, 2.68], "Al": [3.05, 3.05, 3.05, 3.05, 3.05, 3.05]}, "guest's Bader charge, e": 1.63, "guest's Bader volume, Å³": 11.0, "guest's moment, μB": 0.0, "relaxation volume, Å³": 8.6, "those distances in the perfect crystal, Å": {"Au": [2.6, 2.6, 2.6, 2.6], "Al": [3.01, 3.01, 3.01, 3.01, 3.01, 3.01]}, "guest's distance from the site, Å": 0.0, "largest move of a host atom, Å": 0.08, "strain energy of the fixed cell, eV": 0.02, "atoms around the guest (x y z from it, Å)": "Au 1.55 -1.54 -1.55; Au -1.55 -1.54 1.55; Au -1.55 1.55 -1.55; Au 1.55 1.55 1.55; Al 0.00 -3.05 0.00; Al 0.00 0.00 -3.05; Al -3.05 0.00 0.00; Al 3.05 0.00 0.00; Al 0.00 0.00 3.05; Al 0.00 3.05 0.00"}}}, "compared": {"Au-rich": {"lowest of these sites": {"r²SCAN": "Al site", "PBEsol": "Al site", "RPBE": "Al site", "optB86b-vdW": "Al site"}, "each route's highest saddle over the guest on its lowest site, eV": {"by Al vacancies": {"r²SCAN": 2.13, "PBEsol": 2.08, "RPBE": 1.63, "optB86b-vdW": 1.89}}}, "Al-rich": {"lowest of these sites": {"r²SCAN": "Al site", "PBEsol": "Al site", "RPBE": "Al site", "optB86b-vdW": "Al site"}, "each route's highest saddle over the guest on its lowest site, eV": {"by Al vacancies": {"r²SCAN": 2.85, "PBEsol": 2.76, "RPBE": 2.26, "optB86b-vdW": 2.55}}}}, "run_times": ["r²SCAN relaxation of the perfect supercell, in our DFT code (96 atoms): 43 s on 16 vCPUs (AMD EPYC).", "r²SCAN single points at the full cutoff, on the fine mesh with a search for lower electronic states, and on the coarse mesh, in our DFT code, 3 runs (96 atoms): 25 to 28 s each on one H100.", "single points in PBEsol, RPBE, optB86b-vdW, in our DFT code, 3 runs (96 atoms): 11 to 16 s each on one H100.", "relaxations of a reference crystal or molecule in each functional, in our DFT code, 8 runs (1 to 3 atoms): 5 to 20 s each on 8 vCPUs (AMD EPYC, Intel Xeon).", "a search for single sites' forms with the learned potential PET-MAD-S 1.6, which only proposes structures, 2 runs (96 atoms): 43 to 100 s each on 4 vCPUs (Intel Xeon).", "r²SCAN relaxations of one site, in our DFT code, 2 runs (96 atoms): 55 to 334 s each on 8 vCPUs (AMD EPYC 9755)."]}